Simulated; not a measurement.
{"formula": "Sr2Sb2O2Se3", "space_group": "C2/m", "property": "point defect", "of": {"defect": "F on O's site"}, "method": {"name": "HSE06 supercell at one k-point, with the atoms held where r²SCAN left them after a search in PBEsol, and corrected for its size", "program": "VASP 6.6.1, with our DFT code for the band gap and the permittivities, our DFT code for the step to the valence-band top, and pydefect 0.10.1 for the correction", "known_error": "Twenty donors' levels were 0.13 eV from measured ones on average, but the eight deeper than 0.1 eV were 0.3 off and the worst 1.2. Any check of this hybrid's levels against measurement, here or in the notes, used r²SCAN's step from the supercell's highest filled level to the valence-band top. None was repeated with the hybrid's own step, which is used here. That step is calculated in our DFT code, and is taken to be the same in VASP."}, "notes": ["Only the nearest neighbours are listed, so longer bonds may be left out.", "The remaining notes are on the crystal's structure and ground state.", "A measured crystal that otherwise matches it is reported with a distortion to a lower symmetry, which the calculated one lacks."], "caution": "Some of these results are doubtful; see the notes after them.", "structure": {"cell": {"a": 13.393, "b": 4.036, "c": 9.559, "beta": 123.41}, "sites": [["Sr", "4i", 0.1022, 0, 0.3938], ["Sb", "4i", 0.3082, 0, 0.8553], ["O", "4i", 0.3137, 0, 0.6547], ["Se", "2a", 0, 0, 0], ["Se", "4i", 0.3686, 0, 0.2966]], "relaxed_in": "r²SCAN", "starting_structure": "a measured one from the Crystallography Open Database"}, "values": {"host_band_gap_eV": 1.16, "stable_charges": [1, -1], "further_charges_may_be_stable": true, "transition_levels": [{"charges": "+1/-1", "above_valence_band_eV": 0.77, "below_conduction_band_eV": 0.39}]}, "ground_state": {"method": "r²SCAN", "program": "our DFT code", "energy_above_hull_meV_per_atom": 0, "magnetic_order": "none"}, "notes_on_the_results": {"notes": ["By its imaginary polar vibration the perfect crystal would distort at 0 K, and these numbers are for the undistorted form.", "Charges from +1 to −1 were calculated, in a supercell of 54 atoms whose images lie 10.1 Å apart. There, at one mean-value k-point, away from Γ, VASP relaxed eleven defect structures with PBEsol, and then, with r²SCAN, the best at each charge that the defect held. A relaxation stops, often at its first step in the second functional, once it is predicted to gain under 4 meV more in the first or 8 meV in the second, and that gain is counted. One that runs out of steps may have up to 50 meV left. The size correction (after Kumagai and Oba) uses a static permittivity taken as 9 to over 200 by axis. In our DFT code's perturbation theory with r²SCAN a polar vibration is imaginary, at 20i cm⁻¹, so the crystal has no static permittivity of its own, and that vibration is taken as real and very soft.", "VASP then ran HSE06 on three of the defect's structures and on the perfect cell, with the atoms held. Those are the states that were stable in r²SCAN or might become so, and the hybrid hasn't tested any other charge. The valence-band top is the perfect cell's highest level, moved by HSE06's own step from its k-point to the true top, and the gap of 1.2 eV is HSE06's by our DFT code. These values leave out spin–orbit coupling, which narrows the ground state's gap by 0.06 eV. The step from the perfect cell's highest filled level to the valence-band top is 0.39 eV, by two HSE06 runs in our DFT code on r²SCAN's structures: the perfect supercell at its one k-point, and the crystal's own cell on a k-mesh. Having only one k-point shifts that level, usually downwards through the exact exchange, and counting the step from it cancels that error.", "As the Fermi level rises through the gap, the defect's charge goes from +1 to −1. (+1/−1) lies 0.77 eV above the valence-band top and 0.39 eV below the conduction-band bottom. It takes more than one electron at once, but there the charge 0 lies 0.03 eV higher, so near that a negative U isn't shown.", "Counting from the valence-band top, the study from r²SCAN's energies, in the same gap, has (+1/−1) at 0.79 eV. That study's figures are by VASP.", "At a charge of +1, it has 3 Sr at 2.43 to 2.49 Å and 1 Sb at 2.66 Å, where O had 1 Sb at 1.96 Å and 3 Sr at 2.48 to 2.54 Å. At a charge of −1, it has 3 Sr at 2.35 to 2.41 Å, where O had 1 Sb at 1.96 Å and 3 Sr at 2.48 to 2.54 Å (of which 1 Sb is now 3.29 Å away), and lies 0.4 Å off the site, and one Sb atom has moved 1.0 Å away from the defect's site.", "The remaining notes are on the crystal's structure and ground state.", "The crystal's relaxation began in space group P2_1/c with 18 atoms in the primitive cell, and ended within 0.03 Å of the higher symmetry of space group C2/m.", "Without spin–orbit coupling, a narrow gap in r²SCAN of a compound of Sb, Te, Hg or Tl can be too wide as well as too narrow."]}, "run_times": {"this_property": ["Our DFT code, r²SCAN single point (9 atoms, 48 k-points): 10 s on 4 vCPUs (Intel Xeon).", "Our DFT code, HSE06 single point with band energies (9 atoms, 81 k-points, bands at 6 k-points): 98 s on 16 vCPUs (AMD EPYC).", "Our DFT code, r²SCAN single point with band energies (9 atoms, 108 k-points, bands at 4 k-points): 15 s on 4 vCPUs (Intel Xeon).", "Our DFT code, r²SCAN DFPT Γ-point phonons, permittivity and Born charges with their ground state (9 atoms, 108 k-points, 375-point k-mesh for the density and further k-points of its own for the field's response): 1.9 min on 16 vCPUs (AMD EPYC).", "Our DFT code, r²SCAN DFPT Γ-point phonons with their ground state (9 atoms, 432 k-points): 68 s on 16 vCPUs (AMD EPYC).", "pydefect, finite-size charge corrections, 12 runs: 2 to 4 s each on 4 vCPUs, summing to 37 s.", "Our DFT code, HSE06 single point of the perfect supercell for the step to the valence-band top (54 atoms, 1 k-point): 41 s on 16 vCPUs (Intel Xeon).", "Our DFT code, HSE06 single point with band edges for the step to the valence-band top (9 atoms, 112 k-points): 82 s on 16 vCPUs (Intel Xeon).", "Its runs, timed or not, include those on the perfect crystal, and the semilocal search for the defect's structures."]}}